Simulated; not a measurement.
{"material": "ZrO2 with Lu on 6.25% of the cation sites and compensating vacancies on 1.56% of the O sites, as a (001) film at 0% biaxial strain", "series": ["ZrO2 with 2 X on cation sites and 1 anion vacancy, in a cell of 32 formula units, as a (001) film at 0% strain: the element X changes", "Fluorite oxides with 2 Lu on cation sites and 1 anion vacancy, in a cell of 32 formula units, as a (001) film at 0% strain: the host changes", "ZrO2 with 2 Lu on cation sites and 1 anion vacancy, in a cell of 32 formula units, as a (001) film: the strain changes"], "method": "Plane-wave PAW DFT in our DFT code, with static nuclei, in a neutral periodic cell of 32 formula units, Zr30Lu2O63. Structures were searched with the learned potential PET-MAD, which also proposed the steps, and relaxed on r²SCAN+rVV10's forces at the k-point (¼, ¼, ¼). Values in r²SCAN, PBEsol and LDA are each relaxed again in that functional, on its own lattice, and HSE06's are single points on the r²SCAN+rVV10 structures. Energies, gaps and charges are taken on four k-points that include Γ, after a search for lower electronic states, which also tries spin in the main method, and in the others if the gap is narrow. A gap is between the last filled and the first empty level there, a defect's included. The smooth cutoff is centred at 570 eV, or 510 eV in HSE06. The film is a bulk cell with no surfaces, whose plane is held at this strain from the same composition's stress-free polar phase (positive is tensile). It can stretch and shear out of that plane. The polar phase's long axis is a, its polar and spacer layers alternate along b, and its polar axis is c. Space groups are those of the pure oxides. Each phase was tested for a plateau by relaxing its atoms further, towards 0.001 eV/Å, and then its cell if they moved, and any fall of over 0.5 meV per formula unit was kept. The cations are in one fixed quasi-random arrangement. Coordinations are Hoppe's effective ones, with their weighted bond lengths. PET-MAD tried each compensating vacancy or guest anion on each site in turn, separately in each stress-free phase. The search for the tetragonal phase leans against forms in which Hf and Zr lose their eighth bond, and of two searches for a sevenfold phase, one that keeps it whole is preferred to one that half collapses. Each rival phase is clamped to the same plane, in the lowest of the orientations that fit it best. The polar phase has the film's named orientation, and is listed again in its own lowest one, which is the fair match for its rivals. Lattices are in the first one's axes. The orientations that are tried follow the pure phase's shape and symmetry, so with dopants or vacancies an untried one can lie lower. The other methods keep the main one's orientations, which needn't be their lowest, as the functionals differ in how far they favour a denser one. A phase that wasn't found may last in an orientation that fits less well. Two cells' levels are lined up by the mean electrostatic potential at their O atoms. There is no vibrational, surface or interface energy.", "known_errors": ["The checks against measurements give mean differences, for r²SCAN+rVV10 unless another method is named. Our marks were set beforehand. A value's is in brackets, and changes between compositions or stresses have to be within 50% of their size, with 80% going the right way.", "The polar phase's lattice constants, against measured ones of HfO2 with Ce, Y or Zr and of ZrO2: 0.6% off on 16 values (mark 1%). This met our marks.", "The HSE06 gap, against a film of Hf0.5Zr0.5O2: 6% too high on 1 value (mark 10%). This met our marks.", "The tetragonal phase's energy over the monoclinic's at 0 K, against the heats of that change in hot HfO2 and ZrO2: 28% too high on 2 values (mark 30%); the change is 98% off. This missed our marks.", "Whether the dopants with which one lab found a high remanent polarisation (Y, La, Sr, Ba, Nd, Sm and Er) favour polar over monoclinic HfO2, at 6.25%, more than those with a low one (Al, Ga, In, Mg, Co and Ni): 42 of 42 pairs go the right way. This met our marks. The order within either group wasn't tested.", "Which way HfO2's phases move with more Y, Sr, Ba, Mg or Ce, against experiment: 5 of 6 go the right way. This met our marks. The wrong one is Mg's.", "Other dopants weren't checked, nor the effects of vacancies or strain.", "VASP's r²SCAN+rVV10 differs by 6% on 23 energies (of 36 meV per formula unit on average).", "In undoped crystals, on 33 energies (of 47 meV per formula unit on average), the differences from the RPA are 6% for r²SCAN+rVV10, 33% for r²SCAN, 13% for PBEsol, 35% for LDA and 50% for HSE06.", "A doped cell's stress-free phases are searched twice, the second time harder. So a lower form may remain.", "Another quasi-random arrangement of the dopants changed 84 energies between phases by 24% on average, and 28 meV per formula unit at most."], "energy_over_the_polar_phase_meV_per_formula_unit": {"monoclinic (P2₁/c)": {"r²SCAN+rVV10": -24.9, "r²SCAN": -38.1, "PBEsol": -41.2, "LDA": -29.6, "HSE06": -47.4, "methods_agree_on_the_sign": "yes"}, "antipolar orthorhombic (Pbca)": {"r²SCAN+rVV10": -8.2, "r²SCAN": -4.4, "PBEsol": -6.1, "LDA": -8.3, "HSE06": -1.8, "methods_agree_on_the_sign": "too close to tell"}, "tetragonal (P4₂/nmc)": {"r²SCAN+rVV10": 12.3, "r²SCAN": 16.8, "PBEsol": 14.2, "LDA": 0.7, "HSE06": 18.3, "methods_agree_on_the_sign": "too close to tell"}, "best-oriented polar": {"r²SCAN+rVV10": 0.0, "r²SCAN": 0.0, "PBEsol": 0.0, "LDA": 0.0, "HSE06": 0.0, "methods_agree_on_the_sign": "too close to tell"}}, "lowest_of_these": {"r²SCAN+rVV10": "monoclinic", "r²SCAN": "monoclinic", "PBEsol": "monoclinic", "LDA": "monoclinic", "HSE06": "monoclinic"}, "changes": {"from": "ZrO2 with Lu on 6.25% of the cation sites and compensating vacancies on 1.56% of the O sites, stress-free", "the monoclinic (P2₁/c) phase's energy over that of the polar phase in the film's named orientation, in meV per formula unit": {"r²SCAN+rVV10": 4.9, "r²SCAN": 7.2, "PBEsol": 5.9, "LDA": 4.8, "HSE06": 9.4, "methods_agree_on_the_sign": "yes"}, "the antipolar orthorhombic (Pbca) phase's energy over that of the polar phase in the film's named orientation, in meV per formula unit": {"r²SCAN+rVV10": 1.5, "r²SCAN": 1.8, "PBEsol": 1.3, "LDA": 0.9, "HSE06": 1.8, "methods_agree_on_the_sign": "too close to tell"}, "the tetragonal (P4₂/nmc) phase's energy over that of the polar phase in the film's named orientation, in meV per formula unit": {"r²SCAN+rVV10": 10.5, "r²SCAN": 8.3, "PBEsol": 11.6, "LDA": 17.8, "HSE06": 10.0, "methods_agree_on_the_sign": "yes"}, "the polar phase's gap, in eV": {"r²SCAN+rVV10": 0.0, "r²SCAN": -0.01, "PBEsol": 0.0, "LDA": 0.0, "HSE06": 0.0, "methods_agree_on_the_sign": "too close to tell"}, "the polar phase's last filled and first empty levels, in eV": {"HSE06": [0.0, 0.0]}}, "phases": {"polar orthorhombic (Pca2₁)": {"search": "PET-MAD relaxed 17 starts, of which 17 kept this phase, and r²SCAN+rVV10 refined 1.", "r²SCAN+rVV10": {"a_b_c_A": [5.274, 5.071, 5.106], "angles_deg": [89.7, 89.9, 90.0], "volume_per_cation_site_A3": 34.14, "by_element": {"Lu": {"coordination": 6.3, "bond_A": 2.219, "bader_charge_e": 2.21}, "Zr": {"coordination": 6.7, "bond_A": 2.144, "bader_charge_e": 2.69}, "O": {"coordination": 3.4, "bond_A": 2.146, "bader_charge_e": -1.35}}, "mean_anion_shifts_from_fluorite_A": {"tetragonal_along_a": 0.345, "polar_along_c": 0.271, "antipolar_along_c": 0.264}, "mean_stress_in_the_plane_GPa": 0.0, "rms_shift_from_the_pure_phase_A": 0.08}, "r²SCAN": {"a_b_c_A": [5.289, 5.082, 5.12], "angles_deg": [89.7, 89.9, 90.0]}, "PBEsol": {"a_b_c_A": [5.261, 5.061, 5.094], "angles_deg": [89.7, 89.9, 90.0]}, "LDA": {"a_b_c_A": [5.215, 5.026, 5.054], "angles_deg": [89.7, 89.9, 90.0]}, "gap_eV": {"r²SCAN+rVV10": 3.73, "r²SCAN": 3.8, "PBEsol": 3.34, "LDA": 3.3, "HSE06": 4.85}, "lowest_sites_found": [{"what": "anion vacancy", "bonded_sites": ["Lu", "Zr", "Zr"], "nearest_dopant_A": 2.0}]}, "monoclinic (P2₁/c)": {"search": "PET-MAD relaxed 19 starts, of which 19 kept this phase, and r²SCAN+rVV10 refined 2.", "r²SCAN+rVV10": {"a_b_c_A": [5.274, 5.071, 5.293], "angles_deg": [98.6, 90.0, 90.0], "volume_per_cation_site_A3": 35.0, "by_element": {"Lu": {"coordination": 6.3, "bond_A": 2.205, "bader_charge_e": 2.19}, "Zr": {"coordination": 6.6, "bond_A": 2.139, "bader_charge_e": 2.68}, "O": {"coordination": 3.4, "bond_A": 2.142, "bader_charge_e": -1.34}}, "mean_stress_in_the_plane_GPa": -1.0}, "r²SCAN": {"a_b_c_A": [5.289, 5.082, 5.323], "angles_deg": [98.7, 90.0, 90.0]}, "PBEsol": {"a_b_c_A": [5.261, 5.061, 5.298], "angles_deg": [98.9, 90.0, 90.0]}, "LDA": {"a_b_c_A": [5.215, 5.026, 5.251], "angles_deg": [98.9, 90.0, 90.0]}, "gap_eV": {"r²SCAN+rVV10": 3.96, "r²SCAN": 4.02, "PBEsol": 3.54, "LDA": 3.49, "HSE06": 5.08}, "last_filled_and_first_empty_levels'_shifts_from_the_polar_phase_eV": {"HSE06": [-0.09, 0.14]}, "lowest_sites_found": [{"what": "anion vacancy", "bonded_sites": ["Lu", "Zr", "Zr"], "nearest_dopant_A": 2.1}]}, "antipolar orthorhombic (Pbca)": {"search": "PET-MAD relaxed 18 starts, of which 18 kept this phase, and r²SCAN+rVV10 refined 2.", "r²SCAN+rVV10": {"a_b_c_A": [5.274, 5.071, 5.052], "angles_deg": [90.0, 90.3, 90.0], "volume_per_cation_site_A3": 33.78, "by_element": {"Lu": {"coordination": 6.4, "bond_A": 2.216, "bader_charge_e": 2.2}, "Zr": {"coordination": 6.8, "bond_A": 2.145, "bader_charge_e": 2.69}, "O": {"coordination": 3.4, "bond_A": 2.147, "bader_charge_e": -1.35}}, "mean_stress_in_the_plane_GPa": -1.0}, "r²SCAN": {"a_b_c_A": [5.289, 5.082, 5.064], "angles_deg": [90.0, 90.3, 90.0]}, "PBEsol": {"a_b_c_A": [5.261, 5.061, 5.043], "angles_deg": [90.0, 90.3, 90.0]}, "LDA": {"a_b_c_A": [5.215, 5.026, 5.007], "angles_deg": [90.0, 90.3, 90.0]}, "gap_eV": {"r²SCAN+rVV10": 3.79, "r²SCAN": 3.87, "PBEsol": 3.4, "LDA": 3.36, "HSE06": 4.93}, "last_filled_and_first_empty_levels'_shifts_from_the_polar_phase_eV": {"HSE06": [-0.11, -0.04]}, "lowest_sites_found": [{"what": "anion vacancy", "bonded_sites": ["Lu", "Zr", "Zr"], "nearest_dopant_A": 2.0}]}, "tetragonal (P4₂/nmc)": {"search": "PET-MAD relaxed 17 starts, of which 17 kept this phase, and r²SCAN+rVV10 refined 1.", "r²SCAN+rVV10": {"a_b_c_A": [5.274, 5.071, 5.086], "angles_deg": [90.4, 89.9, 90.0], "volume_per_cation_site_A3": 34.01, "by_element": {"Lu": {"coordination": 7.3, "bond_A": 2.282, "bader_charge_e": 2.24}, "Zr": {"coordination": 6.5, "bond_A": 2.15, "bader_charge_e": 2.69}, "O": {"coordination": 3.3, "bond_A": 2.156, "bader_charge_e": -1.35}}, "mean_stress_in_the_plane_GPa": 2.1, "rms_shift_from_the_pure_phase_A": 0.11, "share_of_Hf_and_Zr_with_eight_bonds_of_those_that_vacancies_allow": 0.99}, "r²SCAN": {"a_b_c_A": [5.289, 5.082, 5.1], "angles_deg": [90.4, 89.9, 90.0]}, "PBEsol": {"a_b_c_A": [5.261, 5.061, 5.073], "angles_deg": [90.4, 89.9, 90.0]}, "LDA": {"a_b_c_A": [5.215, 5.026, 5.029], "angles_deg": [90.4, 89.9, 90.0]}, "gap_eV": {"r²SCAN+rVV10": 4.36, "r²SCAN": 4.4, "PBEsol": 3.92, "LDA": 3.88, "HSE06": 5.53}, "last_filled_and_first_empty_levels'_shifts_from_the_polar_phase_eV": {"HSE06": [-0.11, 0.57]}, "lowest_sites_found": [{"what": "anion vacancy", "bonded_sites": ["Zr", "Zr", "Zr", "Zr"], "nearest_dopant_A": 4.1}]}, "best-oriented polar": {"search": "PET-MAD relaxed 18 starts, of which 18 kept this phase, and r²SCAN+rVV10 refined 2.", "r²SCAN+rVV10": {"a_b_c_A": [5.274, 5.071, 5.106], "angles_deg": [89.7, 89.9, 90.0], "volume_per_cation_site_A3": 34.14, "by_element": {"Lu": {"coordination": 6.3, "bond_A": 2.219, "bader_charge_e": 2.21}, "Zr": {"coordination": 6.7, "bond_A": 2.144, "bader_charge_e": 2.69}, "O": {"coordination": 3.4, "bond_A": 2.146, "bader_charge_e": -1.35}}, "mean_stress_in_the_plane_GPa": 0.0}, "r²SCAN": {"a_b_c_A": [5.289, 5.082, 5.12], "angles_deg": [89.7, 89.9, 90.0]}, "PBEsol": {"a_b_c_A": [5.261, 5.061, 5.094], "angles_deg": [89.7, 89.9, 90.0]}, "LDA": {"a_b_c_A": [5.215, 5.026, 5.054], "angles_deg": [89.7, 89.9, 90.0]}, "gap_eV": {"r²SCAN+rVV10": 3.73, "r²SCAN": 3.8, "PBEsol": 3.34, "LDA": 3.3, "HSE06": 4.85}, "last_filled_and_first_empty_levels'_shifts_from_the_polar_phase_eV": {"HSE06": [0.0, 0.0]}}, "non-polar orthorhombic (Pbcn)": {"not_found": "It wasn't found without stress, so it wasn't tried as a film."}}, "r²SCAN+rVV10_structure_of_the_polar_phase": {"cell_A": [[10.549, 0.0, 0.0], [0.0, 10.142, 0.0], [0.02, 0.045, 10.212]], "fractional_positions": {"Lu": "0.0134 0.0057 0.0023; 0.2301 0.5205 0.2592", "Zr": "0.0154 0.0090 0.4979; 0.9844 0.2433 0.2482; 0.9828 0.2412 0.7498; 0.0164 0.5081 0.0007; 0.0145 0.5084 0.5026; 0.9839 0.7430 0.2487; 0.9835 0.7409 0.7511; 0.2348 0.0118 0.2517; 0.2324 0.0054 0.7461; 0.2583 0.2322 0.9825; 0.2642 0.2417 0.5009; 0.2345 0.5083 0.7492; 0.2642 0.7421 0.9984; 0.2654 0.7447 0.5026; 0.5150 0.0076 0.0035; 0.5160 0.0051 0.5035; 0.5018 0.2363 0.2593; 0.4863 0.2413 0.7511; 0.5131 0.5092 0.9971; 0.5127 0.5114 0.4968; 0.4839 0.7426 0.2485; 0.4851 0.7410 0.7504; 0.7402 0.0065 0.2502; 0.7351 0.0079 0.7523; 0.7658 0.2421 0.9999; 0.7676 0.2420 0.5015; 0.7332 0.5109 0.2491; 0.7334 0.5082 0.7484; 0.7668 0.7392 0.9963; 0.7660 0.7422 0.5002", "O": "0.1411 0.1489 0.1255; 0.1167 0.1477 0.3742; 0.1328 0.1433 0.6227; 0.1194 0.1458 0.8682; 0.0769 0.4029 0.1743; 0.1781 0.4087 0.4397; 0.0650 0.4105 0.6840; 0.1858 0.4095 0.9321; 0.1276 0.6538 0.1234; 0.1137 0.6484 0.3788; 0.1351 0.6435 0.6263; 0.1155 0.6398 0.8743; 0.0688 0.9134 0.1942; 0.1871 0.9152 0.4339; 0.0665 0.9076 0.6766; 0.1857 0.9049 0.9220; 0.3845 0.1389 0.1266; 0.3702 0.1091 0.3756; 0.3858 0.1084 0.6252; 0.3663 0.1000 0.8739; 0.4193 0.3527 0.4069; 0.3169 0.3392 0.6795; 0.4272 0.3417 0.9298; 0.3833 0.6060 0.1251; 0.3691 0.6171 0.3803; 0.3841 0.6054 0.6268; 0.3653 0.6075 0.8745; 0.3210 0.8501 0.1731; 0.4337 0.8448 0.4277; 0.3198 0.8409 0.6783; 0.4367 0.8396 0.9306; 0.6390 0.1422 0.1288; 0.6205 0.1406 0.3808; 0.6360 0.1440 0.6289; 0.6124 0.1431 0.8795; 0.5557 0.4073 0.1744; 0.6742 0.4029 0.4221; 0.5653 0.4069 0.6733; 0.6790 0.4070 0.9254; 0.6324 0.6433 0.1247; 0.6153 0.6440 0.3744; 0.6328 0.6425 0.6235; 0.6167 0.6435 0.8736; 0.5658 0.9143 0.1835; 0.6843 0.9085 0.4301; 0.5670 0.9088 0.6805; 0.6813 0.9105 0.9326; 0.8825 0.1120 0.1297; 0.8669 0.1070 0.3774; 0.8848 0.1061 0.6254; 0.8610 0.1108 0.8734; 0.8158 0.3457 0.1782; 0.9299 0.3435 0.4273; 0.8171 0.3426 0.6765; 0.9340 0.3397 0.9305; 0.8825 0.6050 0.1249; 0.8635 0.6060 0.3747; 0.8832 0.6071 0.6256; 0.8646 0.5998 0.8743; 0.8178 0.8411 0.1757; 0.9325 0.8410 0.4301; 0.8150 0.8404 0.6797; 0.9289 0.8321 0.9249"}}, "run_times": ["one phase's search with PET-MAD, and its r²SCAN+rVV10 relaxations in our DFT code, 10 runs (95 atoms): 567 to 3,519 s each on 4 vCPUs (AMD EPYC).", "tighter r²SCAN+rVV10 relaxations of the phases in our DFT code, 6 runs (95 atoms): 51 to 254 s each on 8 vCPUs (AMD EPYC 9755, Intel Xeon).", "one phase's r²SCAN+rVV10 relaxations in our DFT code as a clamped film, with starts and steps from PET-MAD, 5 runs (95 atoms): 132 to 383 s each on 8 vCPUs (AMD EPYC 9755, Intel Xeon, Intel Xeon 6975P-C).", "r²SCAN+rVV10 single points in our DFT code, with a search for lower electronic states and Bader charges (95 atoms): 1,593 s on 8 vCPUs (AMD EPYC 9755).", "the phases, bands and saddle relaxed again in r²SCAN, in our DFT code, with steps from PET-MAD (95 atoms): 1,563 s on 8 vCPUs (AMD EPYC 9755).", "tighter r²SCAN relaxations of the phases in our DFT code (95 atoms): 323 s on 8 vCPUs (AMD EPYC 9755).", "r²SCAN single points in our DFT code, with a search for lower electronic states (95 atoms): 919 s on 8 vCPUs (AMD EPYC 9755).", "the phases, bands and saddle relaxed again in PBEsol, in our DFT code, with steps from PET-MAD (95 atoms): 1,403 s on 8 vCPUs (AMD EPYC 9755).", "tighter PBEsol relaxations of the phases in our DFT code (95 atoms): 200 s on 8 vCPUs (AMD EPYC 9755).", "PBEsol single points in our DFT code, with a search for lower electronic states (95 atoms): 238 s on 8 vCPUs (AMD EPYC 9755).", "the phases, bands and saddle relaxed again in LDA, in our DFT code, with steps from PET-MAD (95 atoms): 1,119 s on 8 vCPUs (AMD EPYC 9755).", "tighter LDA relaxations of the phases in our DFT code (95 atoms): 146 s on 8 vCPUs (AMD EPYC 9755).", "LDA single points in our DFT code, with a search for lower electronic states (95 atoms): 181 s on 8 vCPUs (AMD EPYC 9755).", "HSE06 single points in our DFT code, with a search for lower electronic states (95 atoms): 63 s on one H100."]}